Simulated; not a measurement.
{"material": "A free film of rutile (P4₂/mnm) TiO2 with (101) faces, 6 layers of cations thick, in a 2×1 cell, at its crystal's own lattice, with 1 × (3 O replaced by 2 N) on each face of the cell", "series": ["A free film of rutile (P4₂/mnm) TiO2 with (101) faces, 6 layers of cations thick, in a 2×1 cell, at its crystal's own lattice, with both faces ended alike. What changes is the ending.", "A free film of a compound in the phase rutile (P4₂/mnm) with (101) faces, 6 layers of cations thick, in a 2×1 cell, at its crystal's own lattice, with 1 × (3 O replaced by 2 N) on each face of the cell. What changes is the compound."], "method": "Plane-wave PAW DFT in VASP 6.6.1, with static nuclei and a 600 eV cutoff, on a neutral periodic film of Ti24O42N4 with 14 Å of vacuum and a dipole correction. It was cut from the crystal's r²SCAN+rVV10 structure (indexed on a cell of 4.584, 4.584 and 2.951 Å at 90.0°, 90.0° and 90.0°), with a face of 9.168 × 5.451 Å at 90.0°. Energies are on a 1×2 k-mesh that is shifted off Γ. Levels are on a 2×2 one with Γ, which can miss a band's edge, and so are HSE06's energies, as differences from r²SCAN+rVV10's. One-shot HSE06 is HSE06's energy and levels on r²SCAN+rVV10's orbitals, without self-consistency. There is no vibrational energy, substrate or electrode. The learned potential PET-MAD, with an electrostatic term of ours, relaxed 1098 arrangements of a face on 1 cut of the crystal, with the inside held, and then 48 whole films. It also relaxed 5 starts made from the forms that like films take at another thickness or strain, in a smaller cell or in a like compound. With steps from PET-MAD, r²SCAN+rVV10 relaxed 9 structures, and this is the lowest that keeps the phase. The others ended +0.18, +0.40, +0.97, +1.46, +1.54, +2.09, +2.12 and +2.14 eV from it. No larger cell was searched, and no other phase unless this film or a like one fell into it. Its cations were cut only as they can be in the face's smallest cell. Every atom was free, with no symmetry. The other functionals' values are single points on that structure and on its crystal's. By our own marks, a film keeps its phase if at most a twentieth of its middle layers' bonds break, as few are new, and as vectors they lie within 0.35 Å of the crystal's on average. A bond that moves by over 1.2 Å counts as broken.", "known_errors": ["We have no measured energy for this sort of ending.", "The crystals' ionisation energies in HSE06, one-shot or self-consistent, against 9 from photoemission on oxides and GaN: 7% off on average (our mark is 10%), and 3 are too large in size; the changes between them are 71% off (mark 50%), and 24 of 27 go the right way. This missed our marks.", "A search with twice the effort, from another seed, found a lower form, by over 0.02 J/m², in 3 of 34 films with an ending or moved ions that keep their phase. The largest gain was 0.09 J/m², or 8% of their mean surface energy.", "The records give the forms so found, but a film with no such start may have missed as much.", "In PBEsol, Quantum ESPRESSO's energies for each area differ from VASP's by 1.1% on average, in 82 of our bare films.", "On average over the 83 of our bare TiO2 films that had both, one-shot HSE06 differs from self-consistent HSE06 by 1.2% in the energy for each area, -0.04 eV (-0.4%) in the ionisation energy and +0.40 eV (+10.1%) in the gap.", "All these functionals put the anatase, brookite and α-PbO₂-type crystals under rutile, but calorimetry has the first two 27 and 7 meV per cation over it (Ranade et al., 2002), so comparisons of TiO2's phases are biased against rutile."], "thickness_at_the_crystal's_density_nm": 1.49, "r²SCAN+rVV10_phase": "Of the 72 bonds that its middle has as cut, it has broken 0, and it has made 0 new. As vectors they lie 0.21 Å from the crystal's. The coordination there is 5.7. So it keeps its phase.", "energies": {"about": "The film's energy over that of its crystal and the gases, for the area of its two faces, so it's their mean. The cell takes up 4 NH3 and gives off 6 H2O, as free molecules at 0 K.", "surface_energy_J_per_m2": {"r²SCAN+rVV10": 2.488, "r²SCAN": 2.215, "PBEsol": 1.906, "LDA": 2.272, "one-shot HSE06": 1.883, "spread_as_percent_of_the_main_value": 24}, "the_compound's_usual_phase": "rutile (P4₂/mnm)", "the_film's_energy_over_that_phase's_crystal_and_the_gases_meV_per_cation": {"r²SCAN+rVV10": 646.7, "r²SCAN": 575.8, "PBEsol": 495.4, "LDA": 590.7, "one-shot HSE06": 489.5}, "coverage": "2.00 × (3 O replaced by 2 N) per nm²", "energy_of_the_change_from_the_bare_film_eV": {"for": "each (3 O replaced by 2 N)", "r²SCAN+rVV10": 3.197, "r²SCAN": 3.046, "PBEsol": 2.425, "LDA": 2.834, "one-shot HSE06": 2.43, "methods_agree_on_the_sign": "yes"}}, "r²SCAN+rVV10_stress": {"about": "The film's stress beyond its crystal's, as the mean of its two faces. It's positive where a face would shrink, and x is along the cell's first axis.", "surface_stress_N_per_m": {"xx": -4.12, "yy": -0.62, "xy": 0.17}}, "levels_eV": {"the_top's_vacuum_over_the_bottom's": {"r²SCAN+rVV10": -0.01, "r²SCAN": -0.01, "PBEsol": 0.0, "LDA": 0.0}, "about_the_edges": "Against the vacuum beside each face. The film's own edges are its last filled and first empty levels, wherever in the film they lie. The crystal's edges are those of the bulk, placed by the mean potential at the middle layers' cations, so they leave out surface states and confinement.", "the_film's_own_edges": {"r²SCAN+rVV10": {"top": {"ionisation_energy": 7.74, "electron_affinity": 5.18}, "bottom": {"ionisation_energy": 7.74, "electron_affinity": 5.19}, "gap": 2.55}, "one-shot HSE06": {"top": {"ionisation_energy": 8.27, "electron_affinity": 4.27}, "bottom": {"ionisation_energy": 8.28, "electron_affinity": 4.28}, "gap": 4.0}}, "the_crystal's_edges": {"r²SCAN+rVV10": {"top": {"ionisation_energy": 7.54, "electron_affinity": 5.34}, "bottom": {"ionisation_energy": 7.55, "electron_affinity": 5.35}, "gap": 2.2}, "one-shot HSE06": {"top": {"ionisation_energy": 8.23, "electron_affinity": 4.42}, "bottom": {"ionisation_energy": 8.23, "electron_affinity": 4.43}, "gap": 3.81}}, "change_in_the_crystal's_ionisation_energy_from_the_bare_film_as_the_faces'_mean": {"r²SCAN+rVV10": 0.65, "one-shot HSE06": 0.65, "methods_agree_on_the_sign": "yes"}}, "r²SCAN+rVV10_structure": {"about": "Coordinations are Hoppe's effective ones, with their weighted bond lengths. An anion's charge is Bader's, with its hydrogens'. A face's anions are those down to 1.2 Å under its outer layer of cations.", "space_group_within_0.05_A": "P-1", "its_cut_leaves_two_like_faces": true, "the_crystal": {"coordination": 6.0, "bond_A": 1.954, "bader_charge_e": 2.37, "anions": ["8 O on 3 cations at 1.95 Å, -1.18 e"]}, "layers_of_cations_from_the_top": {"coordination": [4.5, 5.1, 5.7, 5.7, 5.1, 4.5], "bond_A": [1.879, 1.934, 1.94, 1.94, 1.934, 1.879], "bader_charge_e": [2.22, 2.28, 2.35, 2.35, 2.28, 2.22]}, "spacings_between_them_A": [2.352, 2.406, 2.549, 2.407, 2.352], "their_changes_from_the_crystal's_percent": [-5.2, -3.0, 2.7, -3.0, -5.2], "each_face's_anions_and_any_foreign_ones_inside": {"top": ["4 O on 2 cations at 1.82 Å, -1.07 e", "3 O on 3 cations at 1.93 Å, -1.19 e"], "bottom": ["4 O on 2 cations at 1.82 Å, -1.07 e", "3 O on 3 cations at 1.93 Å, -1.19 e"], "inside": ["2 N on 3 cations at 1.94 Å, -1.43 e", "2 N on 4 cations at 2.02 Å, -1.47 e"]}, "cell_A": [[9.168, 0.0, 0.0], [0.0, 5.451, 0.0], [0.0, 0.0, 29.3]], "fractional_positions": {"O": "0.9127 0.1782 0.7612; 0.1419 0.7752 0.7409; 0.6028 0.2534 0.7401; 0.8465 0.6770 0.7231; 0.4131 0.5691 0.6847; 0.3276 0.0682 0.6843; 0.8588 0.1413 0.6808; 0.1396 0.4532 0.6550; 0.5935 0.9681 0.6536; 0.4012 0.3333 0.6052; 0.3383 0.8329 0.6044; 0.8389 0.8472 0.6016; 0.9075 0.3578 0.5990; 0.5930 0.6366 0.5690; 0.1498 0.1304 0.5688; 0.6535 0.1372 0.5662; 0.0952 0.6376 0.5639; 0.4025 0.0599 0.5185; 0.3440 0.5549 0.5184; 0.8461 0.5569 0.5165; 0.9044 0.0515 0.5161; 0.5952 0.3430 0.4839; 0.6534 0.8376 0.4834; 0.1555 0.8397 0.4816; 0.0971 0.3347 0.4815; 0.4044 0.7570 0.4361; 0.8460 0.2573 0.4338; 0.3497 0.2641 0.4312; 0.9065 0.7579 0.4309; 0.5921 0.0367 0.4009; 0.6606 0.5473 0.3984; 0.1613 0.5616 0.3956; 0.0983 0.0612 0.3948; 0.9060 0.4266 0.3463; 0.3599 0.9415 0.3450; 0.6406 0.2532 0.3192; 0.1719 0.3264 0.3157; 0.0865 0.8256 0.3152; 0.6531 0.7174 0.2769; 0.8966 0.1412 0.2598; 0.3577 0.6197 0.2590; 0.5867 0.2162 0.2388", "Ti": "0.7888 0.3553 0.7249; 0.9684 0.9327 0.7220; 0.2343 0.7434 0.6889; 0.5044 0.2507 0.6878; 0.5236 0.6809 0.6307; 0.2170 0.1699 0.6300; 0.7518 0.1761 0.6246; 0.0019 0.6637 0.6170; 0.4863 0.3534 0.5487; 0.2650 0.8383 0.5455; 0.7462 0.8520 0.5410; 0.9970 0.3217 0.5387; 0.5025 0.0729 0.4613; 0.7533 0.5426 0.4590; 0.2345 0.5562 0.4544; 0.0132 0.0411 0.4513; 0.4976 0.7310 0.3829; 0.7478 0.2185 0.3753; 0.2825 0.2247 0.3699; 0.9759 0.7139 0.3692; 0.9951 0.1440 0.3122; 0.2652 0.6514 0.3110; 0.5311 0.4618 0.2780; 0.7106 0.0392 0.2751", "N": "0.0822 0.9158 0.6572; 0.6573 0.4336 0.6557; 0.8422 0.9611 0.3443; 0.4173 0.4789 0.3428"}}, "run_times": ["a crystal's r²SCAN+rVV10 relaxation in VASP, with steps from PET-MAD, 2 runs (6 atoms): 218 to 370 s each on 8 vCPUs (AMD EPYC, Intel Xeon).", "a search of the faces with the learned potential PET-MAD, 5 runs (36 to 70 atoms): 163 to 440 s each on 16 vCPUs (AMD EPYC, Intel Xeon).", "a film's r²SCAN+rVV10 relaxation in VASP, with steps from PET-MAD, 12 runs (36 to 70 atoms): 621 to 1,758 s each on 16 vCPUs (AMD EPYC, Intel Xeon).", "relaxations with the learned potential PET-MAD, 4 runs (36 to 70 atoms): 23 to 76 s each on 8 vCPUs (AMD EPYC, Intel Xeon).", "a film's single points in VASP, in r²SCAN+rVV10, r²SCAN, PBEsol and the LDA, with Bader's charges by critic2, 2 runs (36 to 70 atoms): 928 to 2,219 s each on 16 vCPUs (AMD EPYC).", "a film's one-shot HSE06 single point in VASP, after one in r²SCAN+rVV10 (70 atoms): 1,468 s on 32 vCPUs (Intel Xeon).", "a crystal's single points in VASP, in r²SCAN+rVV10, r²SCAN, PBEsol and the LDA, with Bader's charges by critic2, 3 runs (6 to 12 atoms): 161 to 269 s each on 8 vCPUs (AMD EPYC).", "a crystal's one-shot HSE06 single point in VASP, after one in r²SCAN+rVV10, 3 runs (6 to 12 atoms): 209 to 368 s each on 8 vCPUs (AMD EPYC).", "a film's one-shot HSE06 single point in VASP, after one in r²SCAN+rVV10 (36 atoms): 725 s on 16 vCPUs (AMD EPYC).", "a film's HSE06 single point in VASP, after one in r²SCAN+rVV10 (36 atoms): 5,758 s on 32 vCPUs (Intel Xeon).", "a crystal's HSE06 single point in VASP, after one in r²SCAN+rVV10 (6 atoms): 2,402 s on 16 vCPUs (AMD EPYC).", "a crystal's r²SCAN+rVV10 relaxation in VASP, with steps from PET-MAD, 2 runs (12 to 24 atoms): 394 to 976 s each on 16 vCPUs (AMD EPYC, Intel Xeon).", "a molecule's r²SCAN+rVV10 relaxation in VASP, and its single points in the other functionals, 2 runs (3 to 4 atoms): 344 to 457 s each on 16 vCPUs (AMD EPYC, Intel Xeon)."]}